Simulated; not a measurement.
{"material": "amorphous Si₉₅K₅ oxide", "family": "silicate glasses and oxynitrides", "design": {"base": "Si", "second": "K", "second_percent": 5, "third": null, "third_percent": 0, "fourth": null, "fourth_percent": 0, "nitrogen": 0}, "nominal_atomic_percent": {"K": 1.71, "O": 65.81, "Si": 32.48}, "method": "The learned potential PET-MAD-S 1.6 cooled 6 melts of about 100 atoms (starting temperature 4400 to 4500 K) at 97 to 99 K/ps, with its pressure corrected to DFT's, to 45% of their starting temperature, and then to 300 K in a few ps. r²SCAN+rVV10 then relaxed each glass's atoms and volume at 0 K. Springs kept the hot anions from pairing. So fast a quench leaves more disorder than a real glass has, and the composition may really crystallise or unmix. VASP then calculated the cells in r²SCAN+rVV10 at one k-point, without spin. A cell counts as relaxed if no force is over 0.15 eV/Å. A learned potential proposes how the ions follow a strain or a field, and directions in which it slides are pinned. That can leave one cell's modulus a fifth too high. The moduli are Voigt's averages, an upper bound. Neighbours are counted within 1.32 times the cation's usual distance to its three nearest anions, and their means are over the cations. The mean bond length averages each kind of bond's median. The formation energy is from the elements' crystals and molecules, whose runs had their own cutoff and k-meshes, with no correction. The electrons' responses are plain r²SCAN's. The spectrum is of independent electrons on a finer mesh, with the empty bands raised by HSE06's shift. Tauc's line is fitted where α is 30,000 to 200,000 per cm, and no gap is given where it ends well below the cells' lowest transitions. The index is at 633 nm, from ε∞ in a finite field, with that spectrum's dispersion.", "check_against_measurements": {"summary": "Against measurements on dense films and bulk glasses of oxides and oxynitrides, this method's mean error, and its root-mean-square error in a change, were: density 1% low and 5% (45 cases); Young's modulus 18% low and 21% (29 cases); index 1% high and 3% (34 cases); dielectric constant κ 3% low and 37% (76 cases); Tauc gap 13% low and 23% (31 cases, and 1 with no value). Over amorphous materials of all sorts, they were 1% high and 2% for 50 bond lengths, and 1% high and 13% for 53 coordination numbers. No formation energy or thermal conductivity was compared.", "properties": {"density": {"bar": "met", "least_change_taken_as_resolved": "12%"}, "Young's modulus": {"bar": "missed, with an error in a change of 21% (23% among films), against a bar of 11% and 64% for predicting no change", "least_change_taken_as_resolved": "26%"}, "refractive index": {"bar": "missed, with an error in a change of 4.1% among films, against a bar of 3.5% and 19% for predicting no change", "least_change_taken_as_resolved": "7%"}, "dielectric constant κ": {"bar": "missed, with an error in a change of 37% (45% among films), against a bar of 15% and 90% for predicting no change", "least_change_taken_as_resolved": "45%"}, "Tauc gap": {"bar": "missed, with an error in a change of 23%, against a bar of 9% and 39% for predicting no change", "least_change_taken_as_resolved": "26%"}, "mean bond length": {"bar": "missed, with an error in a change of 2.7% among films, against a bar of 2% and 22% for predicting no change", "least_change_taken_as_resolved": "4%"}, "mean coordination number": {"bar": "missed, with an error in a change of 13% (15% among films), against a bar of 10% and 69% for predicting no change", "least_change_taken_as_resolved": "17%"}}}, "density_g_per_cm3": {"mean": 2.21, "standard_error": 0.03, "cells": 6}, "youngs_modulus_gpa": {"mean": 61.207, "standard_error": 2.638, "cells": 6}, "refractive_index": {"mean": 1.452, "standard_error": 0.004, "cells": 4}, "static_dielectric_constant": {"mean": 4.089, "standard_error": 0.045, "cells": 4}, "tauc_gap_ev": {"mean": 7.818, "standard_error": 0.043, "cells": 4}, "mean_coordination": {"mean": 4.137, "standard_error": 0.036, "cells": 6}, "mean_bond_length_angstrom": {"mean": 1.727, "standard_error": 0.022, "cells": 6}, "formation_energy_ev_per_atom": {"mean": -2.959, "standard_error": 0.009, "cells": 6}, "reuss_lower_bound_on_youngs_modulus_gpa": 52.808, "neighbours": {"K": {"O": {"number": 6.5, "median_distance_angstrom": 3.023}}, "O": {"K": {"number": 0.165, "median_distance_angstrom": 3.023}, "Si": {"number": 1.982, "median_distance_angstrom": 1.62}}, "Si": {"O": {"number": 4.015, "median_distance_angstrom": 1.62}}}, "spectrum": {"note": "Near and below the gap it includes the defect states that so fast a quench leaves.", "photon_energy_ev": [6.8, 7.3, 7.8, 8.3, 8.8, 9.3, 9.8, 10.3, 10.8], "epsilon_2": [0.015, 0.03, 0.048, 0.088, 0.189, 0.397, 0.701, 0.918, 1.255]}, "notes_on_the_results": {"remarks": ["HSE06's highest filled and lowest empty levels at Γ, which may be a defect's, lie 5.21, 5.87, 5.38, 5.40 eV apart in the cells. It puts the six levels on each side of the gap 1.04 eV further apart, on average, than r²SCAN does.", "Tauc's line is fitted to the cells' mean r²SCAN spectrum of independent electrons, raised by that much, where α is 30,000 to 200,000 cm⁻¹. α first reaches 10,000 cm⁻¹ at 7.50 eV and 100,000 cm⁻¹ at 9.25 eV.", "The cells' own indices are 1.453, 1.446, 1.462, 1.445, and those cells' mean density is 2.167 g/cm³."]}, "run_times": ["melt and quench on the learned potential PET-MAD-S 1.6 (with VASP's single points, to correct its pressure), 4 runs (99 to 102 atoms): 3,650 to 4,857 s each on 4 vCPUs (Intel Xeon).", "r²SCAN+rVV10 relaxation in VASP, 6 runs (99 to 102 atoms): 294 to 1,036 s each on 16 vCPUs (AMD EPYC, Intel Xeon).", "r²SCAN response to a field in VASP, 4 runs (99 to 102 atoms): 827 to 2,275 s each on 16 vCPUs (AMD EPYC, Intel Xeon).", "r²SCAN+rVV10 force constants in VASP, 4 runs (99 to 102 atoms): 546 to 1,060 s each on 16 vCPUs (AMD EPYC, Intel Xeon).", "r²SCAN+rVV10 elastic constants in VASP, 6 runs (99 to 102 atoms): 602 to 1,216 s each on 16 vCPUs (AMD EPYC, Intel Xeon).", "HSE06 levels in VASP, 4 runs (99 to 102 atoms): 137 to 209 s each on 16 vCPUs (AMD EPYC, Intel Xeon).", "r²SCAN optical spectrum in VASP, 4 runs (99 to 102 atoms): 379 to 1,182 s each on 16 vCPUs (AMD EPYC, Intel Xeon).", "melt and quench on the learned potential PET-MAD-S 1.6, 2 runs (99 atoms): 3,939 to 9,451 s each on 4 vCPUs (AMD EPYC, Intel Xeon).", "r²SCAN response to a field in VASP (again, by damped steps, as the Born charges had missed their sum rule) (99 atoms): 2,559 s on 16 vCPUs (AMD EPYC)."]}